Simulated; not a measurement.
{"formula": "In2SiClF5", "space_group": "I4mm", "property": "band gap", "method": {"name": "HSE06, without phonons or spin–orbit coupling, but for the values that name the coupling", "program": "dft", "known_error": "In our tests on 31 oxides and halides of Zn, Cd, Ga, In, Ge, Sn or Sb, HSE06's gap was nearly always narrower than the measured one, by 0.55 eV on average."}, "notes": ["Coordinates of k are in the reciprocal axes of the conventional cell."], "values": {"band_gap_eV": 3.85, "gap_type": "indirect", "valence_top_at": "zone-boundary point k = (0.5, 0.5, 0)", "conduction_bottom_at": "zone-boundary point k = (0, 0, 1)", "least_direct_gap_eV": 4.12, "least_direct_gap_at": "zone-boundary point k = (0.5, 0.5, 0)", "band_gap_with_spin_orbit_eV": 3.83}, "structure": {"cell": {"a": 6.335, "c": 8.305}, "sites": [["In", "4b", 0, 0.5, 0], ["Si", "2a", 0, 0, 0.2284], ["Cl", "2a", 0, 0, 0.513], ["F", "2a", 0, 0, 0.0277], ["F", "8c", 0.1873, 0.1873, 0.2383]], "relaxed_in": "r²SCAN", "starting_structure": "a calculated one from the Alexandria database"}, "ground_state": {"method": "r²SCAN", "program": "dft", "energy_above_hull_meV_per_atom": 64, "band_gap_eV": 3.28, "magnetic_order": "none"}, "notes_on_the_results": {"notes": ["The gap with spin–orbit coupling is HSE06's, less the 0.02 eV that the coupling takes from the gap in r²SCAN on this structure."]}, "run_times": {"this_property": ["HSE06 single point with band energies (9 atoms, 3×3×3 k-mesh, bands at 6 k-points): 30 s on 16 vCPUs (Intel Xeon).", "r²SCAN+SOC single point with band energies (9 atoms, 75 k-points, with a search for the band edges over many further k-points): 9 s on 16 vCPUs (AMD EPYC).", "Together these used 10 vCPU-minutes.", "Of these, the runs added for a study of the band edges with spin–orbit coupling (methods run: r²SCAN+SOC) used 2.4 vCPU-minutes.", "A calculation may also rest on runs that weren't added for it."]}}